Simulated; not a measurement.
{"property": "how strain changes a hop's barrier", "host": "monoclinic HfO2", "formula": "HfO2", "defect": "an interstitial P", "symbol": "P_i", "method": "Plane-wave PAW DFT, in a supercell of 144 sites with one k-point away from Γ, Gaussian smearing of 0.01 eV and no symmetry, at 0 K and without vibrations, dispersion or spin–orbit coupling. The starts are the lowest form and the highest saddle of the lowest path for long-range travel that a search with elastic bands had found in r²SCAN, without strain and with an older build. r²SCAN relaxed the atoms to 0.005 eV/Å without strain, and to 0.01 at each strain of the series. The saddle, to twice those forces, came from a minimum-mode search that tested its curvature and order once but not its ends, and was mostly followed by relaxations across that mode and our own Newton steps along it. HSE06, PBEsol and DD-r²SCAN each moved the atoms again, without strain. Each method has its own lattice and elastic constants, and its cutoff's middle is 570 eV in r²SCAN, 510 eV in HSE06, 510 eV in PBEsol and 570 eV in DD-r²SCAN. DD-r²SCAN is a dielectric-dependent global hybrid on r²SCAN, whose 22.0% of exact exchange is the inverse of r²SCAN's optical permittivity. Each relaxed cell was searched for lower electronic states. A strained one starts from the unstrained structure and magnetic order, so another form may come lower under strain. Dipoles come from the stress less the perfect supercell's, averaged over the defect's own symmetry. Charged formation energies have Kumagai and Oba's correction, with r²SCAN's static permittivity and its slope in the strain. Their dipoles take the band edge's own slope, in place of the program's estimated offset. A barrier is a plain difference of energies.", "known_error": "This kind missed its check against measurements. The main methods missed five measured migration volumes, all small, by 93% of their mean size on average. Only one was in a host with a gap, germanium, where r²SCAN has the right sign but over twice the size. No saddle's anisotropy was checked. A migration volume can depend on the supercell's size, mostly in oxides and Ge. In r²SCAN a larger supercell changed 13 of 77 migration volumes by over 10% and 0.5 Å³, with a median of 19% among those. Ten of them were among the 32 in oxides, and two among the five in Ge.", "definitions": "Strain and stress are positive in tension. The conventional cell's a lies along x and its b in the plane of x and y, and tensors are listed as xx, yy, zz, yz, xz and xy. The elastic dipole is minus the formation energy's slope in the strain, with the atoms' chemical potentials fixed. The relaxation volume is that energy's slope in the pressure, where 1 Å³ is 6.24 meV/GPa. It's the crystal's change of volume at a fixed number of sites. An atom's listed neighbours are only its nearest, and may leave out bonds that are over about a tenth longer. A charged defect's values depend on where its electrons go, and have the Fermi level tied to the valence band's top unless they name the conduction band. Where a strain splits either edge, dipoles and slopes take its mean. The barrier is the saddle's energy over the lowest form's, which needn't lie beside it, and leaves out the defect's formation. The migration dipole is the saddle's less the mean over the lowest form's orientations, and a positive migration volume means that pressure raises the barrier. Under biaxial strain the crystal is a film on the named plane with a free face, and under uniaxial stress a bar along the named direction with free sides, both by linear elasticity.", "notes": ["This charge needn't be the stable one at a given Fermi level.", "The series changes the barrier by more than the margin at which the search met another form. No such rival was strained, so at the larger strains this needn't be the barrier to travel.", "Without strain, one such path runs only within one plane, or any equivalent one, and the search found none as low that spreads further.", "PBEsol has no value for the saddle, since an atom moved 0.64 Å from r²SCAN's structure.", "The series has no value for the saddle at a volume change of -1.5%, since the search left this saddle."], "host_crystal": {"space_group": "P2_1/c", "a_b_c_Å": {"r²SCAN": [5.113, 5.182, 5.295], "HSE06": [5.127, 5.174, 5.302], "PBEsol": [5.096, 5.177, 5.271], "DD-r²SCAN": [5.102, 5.164, 5.274]}, "β_in_r²SCAN_degrees": 99.5, "volume_per_atom_Å3": {"r²SCAN": 11.53, "HSE06": 11.56, "PBEsol": 11.43, "DD-r²SCAN": 11.42}, "bulk_modulus_GPa": {"r²SCAN": 195, "HSE06": 209, "PBEsol": 185, "DD-r²SCAN": 202}, "elastic_constants_in_r²SCAN_GPa": {"C11": 346, "C12": 180, "C13": 97, "C15": 48, "C22": 431, "C23": 173, "C25": -9, "C33": 280, "C35": 8, "C44": 96, "C46": -11, "C55": 100, "C66": 142}, "band_gap_eV": {"r²SCAN": 4.59, "HSE06": 5.72, "PBEsol": 3.97, "DD-r²SCAN": 6.59}, "gap_under_pressure_meV_per_GPa": {"r²SCAN": 5.4, "HSE06": 0.4, "PBEsol": 9.3, "DD-r²SCAN": 7.8}}, "lowest_form": {"charge": -1, "net_spin_μB": 0, "structure_in_r²SCAN": {"point_group_within_0.1_Å": "1", "in_words": "One P lies between the sites, with 1 O at 1.75 Å and 2 Hf at 2.42 to 2.51 Å. One O has 1 P at 1.75 Å, 1 Hf at 2.13 Å and 2 Hf at 2.31 to 2.34 Å, and lies 0.65 Å from a site of O, which in the perfect crystal has 3 neighbours at a mean 2.08 Å. The host's other largest moves are O by 0.46 Å and O by 0.38 Å.", "nearest_atoms_Å": ["O -0.38 0.64 0.47", "P 0.38 -0.64 -0.47", "Hf 1.15 1.74 -0.52", "Hf 0.62 -0.58 2.15", "Hf -1.97 -1.01 0.03", "O -0.89 -2.89 -0.56", "O 0.46 1.23 -2.53"]}, "Bader_charges_and_volumes_in_r²SCAN": "P -0.26 e and 15.3 Å³; O -1.37 e and 11.1 Å³; the perfect host's Hf +2.73 e and 9.8 Å³; the perfect host's O -1.36 e and 12.4 Å³", "elastic_dipole_eV": {"r²SCAN": [15.2, 23.6, 7.4, -4.4, 2.8, 4.5], "HSE06": [14.1, 23.6, 5.3, -4.5, 3.2, 4.7], "PBEsol": [13.9, 21.2, 8.3, -4.2, 2.7, 4.4], "DD-r²SCAN": [15.6, 23.8, 7.5, -4.7, 3.0, 5.0]}, "relaxation_volume_Å3": {"r²SCAN": 9.1, "HSE06": 8.1, "PBEsol": 9.3, "DD-r²SCAN": 8.7}, "relaxation_volume_with_the_Fermi_level_at_the_conduction_band_Å3": {"r²SCAN": 8.2, "HSE06": 8.0, "PBEsol": 7.8, "DD-r²SCAN": 7.5}}, "saddle": {"charge": -1, "net_spin_μB": 0, "structure_in_r²SCAN": {"point_group_within_0.1_Å": "1", "in_words": "One P lies between the sites, with 2 O at 1.92 to 1.98 Å and 3 Hf at 2.38 to 2.47 Å. One O has 1 P at 1.92 Å, 3 Hf at 2.09 to 2.10 Å and 1 O at 2.30 Å, and lies 0.96 Å from a site of O, which in the perfect crystal has 4 neighbours at a mean 2.20 Å. The host's other largest moves are O by 0.46 Å.", "nearest_atoms_Å": ["O 0.69 0.65 0.16", "P -0.69 -0.65 -0.16", "O -1.95 -2.18 -0.11", "Hf -0.74 1.67 -0.97", "Hf 1.73 -1.03 -0.52", "Hf 1.21 1.20 2.12", "O 0.52 2.83 0.87", "Hf -1.18 -1.55 1.99", "O -2.73 0.75 -1.10"]}, "Bader_charges_and_volumes_in_r²SCAN": "P -0.26 e and 15.8 Å³; O -1.32 e and 10.1 Å³", "elastic_dipole_eV": {"r²SCAN": [33.6, 32.5, 24.2, -7.5, -0.7, -2.4], "HSE06": [33.1, 32.3, 23.2, -7.5, -0.6, -2.6], "DD-r²SCAN": [34.3, 33.6, 24.6, -8.2, -0.6, -2.3]}, "relaxation_volume_Å3": {"r²SCAN": 23.7, "HSE06": 21.8, "DD-r²SCAN": 23.2}, "relaxation_volume_with_the_Fermi_level_at_the_conduction_band_Å3": {"r²SCAN": 22.8, "HSE06": 21.8, "DD-r²SCAN": 22.0}}, "hop": {"largest_moves_between_its_ends": "P by (0.6, 1.9, 1.8) Å and O by (0.8, 0.6, -0.5) Å", "barrier_eV": {"r²SCAN": 1.59, "HSE06": 1.48, "DD-r²SCAN": 1.67}, "migration_dipole_eV": {"r²SCAN": [18.4, 8.9, 16.8, -7.5, -3.5, -2.4], "HSE06": [19.0, 8.7, 17.9, -7.5, -3.8, -2.6], "DD-r²SCAN": [18.7, 9.8, 17.1, -8.2, -3.6, -2.3]}, "migration_volume_Å3": {"r²SCAN": 14.6, "HSE06": 13.7, "DD-r²SCAN": 14.5}, "slopes_of_the_barrier": {"meV_per_%_of_biaxial_strain": {"(0 0 1)": {"r²SCAN": -123, "HSE06": -125, "DD-r²SCAN": -132}}, "meV_per_%_of_strain_under_uniaxial_stress": {"[1 0 0]": {"r²SCAN": -152, "HSE06": -152, "DD-r²SCAN": -155}}}, "classical_rates_with_an_assumed_prefactor_of_1e13_per_s": {"at_400_°C": {"log10_of_hops_per_s": {"r²SCAN": 1.1, "HSE06": 1.9, "DD-r²SCAN": 0.5}, "factor_at_1_GPa_of_pressure": {"r²SCAN": 0.21, "HSE06": 0.23, "DD-r²SCAN": 0.21}, "range_of_the_methods_in_decades": 1.4}, "at_1000_°C": {"log10_of_hops_per_s": {"r²SCAN": 6.7, "HSE06": 7.1, "DD-r²SCAN": 6.4}, "factor_at_1_GPa_of_pressure": {"r²SCAN": 0.44, "HSE06": 0.46, "DD-r²SCAN": 0.44}, "range_of_the_methods_in_decades": 0.7}}}, "agreement_of_the_methods": "Each of the defect's volumes and slopes has 3 to 4 methods. Of the 7 that aren't close to zero, they agree on every sign, and their range is a median 7% of the largest size.", "series_in_r²SCAN": {"hydrostatic_pressure": {"volume_change_%": [-1.5, 0.0, 1.5], "pressure_GPa": [2.81, 0.0, -3.03], "lowest_form": {"mean_distance_from_P_to_its_1_nearest_O_Å": [1.752, 1.754, 1.756]}, "saddle": {"mean_distance_from_P_to_its_2_nearest_O_Å": [null, 1.953, 1.969]}, "barrier_eV": [null, 1.589, 1.327]}, "biaxial_strain_on_(0 0 1)": {"strain_%": [-2.0, -1.0, 0.0, 1.0, 2.0], "stress_GPa": [-8.93, -4.41, 0.0, 4.25, 8.31], "volume_change_per_unit_strain": 1.05, "lowest_form": {"mean_distance_from_P_to_its_1_nearest_O_Å": [1.78, 1.762, 1.754, 1.749, 1.746]}, "saddle": {"mean_distance_from_P_to_its_2_nearest_O_Å": [1.971, 1.961, 1.953, 1.957, 1.963]}, "barrier_eV": [1.741, 1.688, 1.589, 1.444, 1.261]}, "uniaxial_stress_along_[1 0 0]": {"strain_%": [-1.0, 0.0, 1.0], "stress_GPa": [-2.36, 0.0, 2.48], "volume_change_per_unit_strain": 0.52, "lowest_form": {"mean_distance_from_P_to_its_1_nearest_O_Å": [1.754, 1.754, 1.754]}, "saddle": {"mean_distance_from_P_to_its_2_nearest_O_Å": [1.954, 1.953, 1.957]}, "barrier_eV": [1.737, 1.589, 1.434]}}, "run_times": ["r²SCAN relaxation and search for lower states of the perfect supercell, in the DFT code (144 atoms): 178 s on 16 vCPUs (AMD EPYC).", "r²SCAN relaxation and search for lower states, in the DFT code (145 atoms): 254 s on 16 vCPUs (AMD EPYC).", "r²SCAN relaxations and searches for lower states under strain of the perfect supercell, in the DFT code, 3 runs (144 atoms): 237 to 475 s each on 16 vCPUs (AMD EPYC).", "r²SCAN relaxations and searches for lower states under strain, in the DFT code (145 atoms): 1,815 s on 16 vCPUs (AMD EPYC).", "r²SCAN saddle search and search for lower states, in the DFT code (145 atoms): 1,019 s on 16 vCPUs (AMD EPYC).", "r²SCAN saddle searches and searches for lower states under strain, in the DFT code (145 atoms): 3,562 s on 16 vCPUs (AMD EPYC).", "HSE06 relaxation and search for lower states of the perfect supercell, in the DFT code (144 atoms): 42 s on one H200.", "HSE06 relaxation and search for lower states, in the DFT code (145 atoms): 40 s on one H200.", "HSE06 saddle search and search for lower states, in the DFT code (145 atoms): 47 s on one H200.", "PBEsol relaxation and search for lower states of the perfect supercell, in the DFT code (144 atoms): 105 s on 8 vCPUs (AMD EPYC).", "PBEsol relaxation and search for lower states, in the DFT code (145 atoms): 252 s on 8 vCPUs (AMD EPYC).", "PBEsol saddle search and search for lower states, in the DFT code (145 atoms): 1,029 s on 8 vCPUs (AMD EPYC).", "DD-r²SCAN relaxation and search for lower states of the perfect supercell, in the DFT code (144 atoms): 56 s on one H200.", "DD-r²SCAN relaxation and search for lower states, in the DFT code (145 atoms): 59 s on one H200.", "DD-r²SCAN saddle search and search for lower states, in the DFT code (145 atoms): 65 s on one H200."]}